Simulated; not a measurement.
{"material": "amorphous SiO₂/largely crystalline HfO₂ with an oxide layer of 75% Mo and 25% Gd", "family": "dipole layers between amorphous silica and largely crystalline hafnia", "design": {"dopant": "Mo", "codopant": "Gd", "share": 25}, "added_cations_1e14_per_cm2": {"Gd": 1.81, "Mo": 5.44}, "method": "Learned potentials made this structure. NEP89 quenched the two films, and PET-MAD relaxed them, and then, with every mass set to 25 u, melted the middle of the stack at 5000 K, held it at 3200 K for 4.5 ps, cooled it to 1400 K in 9 ps and then to 100 K, and relaxed it. r²SCAN in VASP at 420 eV (PAW, Γ point, dipole correction) then relaxed it for up to 12 steps, towards 0.12 eV/Å. Atoms tagged 0 stayed where the potentials put them, and those tagged 2 moved as one body. A threshold shift is the vacuum step of a blank, which is the same stack with a layer of HfO₂, less this stack's. The learned potential is poor for open 4f shells, so it melted Y in place of Gd, and only the DFT relaxation tells the two apart. There Gd is trivalent, with its 4f electrons held in the core, so their levels are left out of the gap. Our DFT code has no PAW file of Eu, Gd or Yb with 4f in the core, so VASP calculated these cells. The undoped ones are our DFT code's.", "check_against_measurements": "This method missed its check: for six elements, differences between mean shifts were 0.32 V off, where 0.25 was allowed and predicting no change gives 0.44. That supports a large change's direction, and not its size. The other quantities are unchecked. Measured with Gd alone, in other stacks: about −0.35 V from a cap of unknown dose, though +0.11 V without the gate's silicon overlayer (Caraveo-Frescas et al., Applied Physics Letters, 2012). No measured shift was compared for Mo.", "limits": "There is no silicon channel, gate metal or fixed charge, and the layer was put at the interface by hand. The potentials have no explicit long-range electrostatics. PET-MAD's energies favour large dipoles more than r²SCAN's do, so it probably exaggerates differences between layers. The slab's free faces can set its gap. The melt's height is fixed by an assumed volume for each oxide, which the added thickness mostly repeats.", "note": "This is one small glass. Its step scatters from glass to glass by 0.6 to 1.2 V, depending on the layer, so only the mean of many is a prediction. A state's shares are of its weight inside VASP's PAW spheres, and another division would give other shares.", "zero_of_the_shifts": "The blank only adds HfO₂ to HfO₂, which should shift nothing, yet its vacuum step lies 0.26 ± 0.05 V from that of the stack with no layer, for an unknown cause. So the zero of these shifts is unsure by about that much, and those from the blank were mostly more negative than the measured ones.", "threshold_shift_of_all_cells_V": {"mean": -0.372, "standard_error": 0.076, "cells": 127, "mean_from_the_stack_with_no_layer": -0.111}, "r2SCAN": {"vacuum_step_hafnia_less_silica_eV": -0.807, "slab_gap_eV": 2.017, "highest_filled_state_shares": {"O": 0.92, "Si": 0.0, "Hf": 0.04, "Mo": 0.0, "Gd": 0.04}, "lowest_empty_state_shares": {"O": 0.25, "Si": 0.02, "Hf": 0.0, "Mo": 0.73, "Gd": 0.0}, "threshold_shift_V": -0.575, "largest_force_left_eV_per_angstrom": 0.352, "dopants": {"Gd": {"effective_coordination_number": 5.64, "oxygen_bond_angstrom": 2.291, "share_of_its_oxygens_on_Si": 0.2, "share_of_its_oxygens_on_Hf": 0.3}, "Mo": {"effective_coordination_number": 4.07, "oxygen_bond_angstrom": 1.8, "share_of_its_oxygens_on_Si": 0.27, "share_of_its_oxygens_on_Hf": 0.27}}, "Si_O_Si_bridges": 43, "oxygens_on_one_Si": 10, "O_O_bonds": 0}, "structure_from_the_learned_potentials": {"cell_angstrom": [10.5, 10.5, 31.0], "elements": "O O O O O O O O Si O Si O O O Si O Si O O Si O Si O O Si Si Si O O O Si O O O Si O Si O O O Si O O O O O O O O Si Si Si Si O Si O O O O Si O O Si O Si O Si O O O Si Si Hf O O Hf Hf O O O O Hf O O O O O Hf O Hf O O O O Hf O O Hf O Hf O Hf O O O O O O Hf O O O O Hf Hf Hf O Hf O O Hf O O O Hf O Hf O O O Hf Hf O O Hf O Hf O O O Hf O Hf O O Mo O Mo O Mo O O O O O O O O Mo O O O O O Mo O Gd O Gd O O O Mo", "tags": "00101010110110110010100000011110010101010110100010100010111100111010101121212222121221211112112121121212221122221211212211212212212211211112121111111111111111111111111111111", "positions_angstrom": [[5.346, 7.885, 5.802], [6.791, 5.822, 6.202], [6.701, 8.744, 9.735], [0.037, 2.566, 7.018], [5.829, 8.779, 15.31], [3.437, 4.273, 8.436], [8.139, 1.605, 17.905], [1.665, 0.792, 6.049], [5.09, 7.289, 12.016], [5.988, 0.78, 10.29], [1.586, 2.216, 6.812], [7.135, 5.023, 9.963], [10.408, 9.129, 10.499], [2.336, 8.826, 7.548], [7.143, 10.33, 9.688], [1.718, 3.349, 10.252], [7.77, 0.373, 6.65], [4.191, 5.452, 6.178], [8.253, 5.014, 12.287], [1.474, 7.513, 8.024], [4.725, 1.419, 12.451], [8.383, 5.905, 6.472], [7.542, 0.557, 8.246], [5.347, 9.317, 7.998], [9.937, 8.491, 6.262], [5.214, 8.133, 9.112], [2.143, 9.734, 6.187], [2.627, 1.74, 17.088], [6.274, 8.189, 12.677], [4.49, 7.824, 10.554], [9.853, 10.481, 11.218], [5.153, 6.782, 8.197], [8.458, 3.424, 8.337], [2.078, 1.964, 12.441], [2.932, 2.97, 9.251], [2.977, 10.176, 13.358], [5.375, 6.476, 6.6], [0.275, 0.758, 17.979], [8.534, 5.994, 8.097], [1.573, 8.459, 12.224], [9.028, 3.075, 6.839], [6.357, 3.188, 11.6], [9.801, 4.779, 10.133], [8.937, 9.77, 6.351], [10.425, 6.597, 11.751], [9.098, 7.178, 5.725], [3.725, 9.862, 5.746], [1.899, 6.135, 7.244], [8.337, 0.059, 10.768], [8.52, 4.809, 9.207], [6.735, 7.931, 14.261], [2.922, 4.879, 7.006], [5.168, 9.394, 6.369], [10.449, 7.977, 7.716], [2.073, 1.768, 15.597], [0.84, 8.941, 5.482], [5.606, 5.748, 11.847], [0.029, 1.437, 10.954], [8.29, 8.001, 14.558], [0.968, 2.661, 11.501], [6.382, 10.398, 5.936], [2.355, 1.893, 8.198], [0.73, 7.803, 10.985], [4.182, 2.524, 10.134], [5.364, 2.006, 11.095], [8.192, 1.866, 6.142], [3.339, 1.276, 13.192], [2.261, 3.598, 6.214], [1.539, 7.299, 9.656], [8.988, 4.465, 5.987], [9.792, 5.093, 11.722], [6.815, 4.74, 11.514], [3.874, 2.363, 25.092], [0.181, 3.853, 12.315], [2.585, 4.116, 25.462], [8.13, 9.433, 21.264], [1.208, 4.115, 23.992], [0.086, 9.366, 23.696], [7.866, 5.859, 23.502], [7.86, 9.36, 23.501], [3.926, 2.436, 20.007], [3.871, 9.363, 25.093], [3.851, 4.142, 21.844], [5.339, 5.864, 23.695], [5.025, 7.614, 25.514], [6.613, 4.195, 21.861], [2.612, 9.364, 23.51], [5.198, 4.056, 20.326], [1.131, 3.089, 15.429], [0.026, 4.284, 19.912], [4.356, 9.842, 20.691], [7.83, 7.612, 25.454], [6.902, 0.561, 21.928], [7.462, 4.358, 17.443], [1.208, 7.616, 23.994], [6.696, 7.619, 21.795], [2.58, 0.614, 25.464], [2.635, 9.255, 21.361], [1.315, 7.586, 21.859], [3.876, 5.863, 25.09], [6.691, 2.717, 19.757], [6.46, 4.115, 23.987], [1.744, 0.604, 21.765], [10.271, 7.616, 25.518], [5.027, 4.114, 25.515], [2.582, 7.616, 25.466], [8.918, 0.954, 20.384], [1.274, 4.123, 21.839], [9.119, 9.363, 25.085], [2.616, 5.867, 23.509], [0.089, 2.366, 23.696], [5.335, 9.366, 23.697], [10.07, 3.768, 17.968], [9.121, 2.365, 25.086], [2.974, 3.239, 18.269], [7.776, 2.322, 21.344], [5.022, 0.615, 25.517], [2.504, 2.49, 21.396], [7.829, 0.616, 25.45], [10.269, 0.615, 25.514], [2.632, 6.771, 18.107], [3.812, 5.486, 19.631], [7.832, 4.117, 25.463], [2.289, 4.891, 17.499], [6.452, 0.616, 23.985], [7.863, 2.373, 23.502], [0.184, 7.551, 19.989], [0.092, 5.867, 23.701], [10.274, 4.113, 25.516], [9.071, 3.964, 21.236], [1.206, 0.615, 23.992], [9.121, 5.863, 25.088], [3.906, 7.471, 21.634], [9.309, 5.979, 19.691], [6.455, 7.615, 23.984], [1.474, 2.86, 19.626], [2.749, 5.841, 21.419], [6.288, 2.398, 15.974], [9.17, 7.642, 21.526], [2.614, 2.362, 23.51], [8.011, 5.938, 21.31], [5.336, 2.366, 23.697], [5.294, 8.179, 20.331], [9.725, 9.325, 19.742], [10.192, 10.208, 12.838], [10.134, 3.894, 16.169], [8.649, 9.559, 17.294], [9.273, 0.273, 18.521], [5.536, 0.707, 17.894], [6.338, 2.244, 17.646], [5.047, 3.607, 18.117], [4.826, 7.807, 18.416], [7.551, 7.123, 17.318], [2.162, 8.333, 19.605], [6.992, 9.178, 19.669], [3.918, 7.194, 13.189], [0.646, 7.337, 17.869], [8.891, 3.006, 15.484], [6.533, 5.756, 17.802], [5.134, 5.774, 16.759], [1.215, 0.482, 15.023], [6.489, 5.788, 19.73], [3.631, 4.882, 14.67], [0.848, 8.37, 14.818], [1.222, 9.605, 13.686], [9.954, 5.559, 15.631], [6.269, 9.152, 17.353], [1.356, 5.81, 19.892], [9.62, 7.674, 16.235], [3.168, 7.242, 16.108], [3.39, 1.896, 14.667], [6.087, 6.384, 14.508], [4.242, 6.421, 14.893]]}, "structure_after_r2SCAN": {"cell_angstrom": [10.5, 10.5, 31.0], "elements": "O O O O O O O O Si O Si O O O Si O Si O O Si O Si O O Si Si Si O O O Si O O O Si O Si O O O Si O O O O O O O O Si Si Si Si O Si O O O O Si O O Si O Si O Si O O O Si Si Hf O O Hf Hf O O O O Hf O O O O O Hf O Hf O O O O Hf O O Hf O Hf O Hf O O O O O O Hf O O O O Hf Hf Hf O Hf O O Hf O O O Hf O Hf O O O Hf Hf O O Hf O Hf O O O Hf O Hf O O Mo O Mo O Mo O O O O O O O O Mo O O O O O Mo O Gd O Gd O O O Mo", "tags": "00101010110110110010100000011110010101010110100010100010111100111010101121212222121221211112112121121212221122221211212211212212212211211112121111111111111111111111111111111", "positions_angstrom": [[5.346, 7.885, 5.802], [6.791, 5.822, 6.202], [6.698, 8.737, 9.735], [0.037, 2.566, 7.018], [5.822, 8.828, 15.311], [3.437, 4.273, 8.436], [8.05, 1.526, 17.936], [1.665, 0.792, 6.049], [5.039, 7.297, 12.016], [6.001, 0.788, 10.29], [1.586, 2.216, 6.812], [7.139, 5.004, 9.97], [10.41, 9.086, 10.482], [2.336, 8.826, 7.548], [7.143, 10.326, 9.689], [1.726, 3.332, 10.266], [7.77, 0.373, 6.65], [4.191, 5.452, 6.178], [8.259, 4.975, 12.284], [1.474, 7.513, 8.024], [4.702, 1.359, 12.443], [8.383, 5.905, 6.472], [7.542, 0.557, 8.246], [5.347, 9.317, 7.998], [9.937, 8.491, 6.262], [5.214, 8.133, 9.112], [2.143, 9.734, 6.187], [2.561, 1.649, 17.095], [6.171, 8.26, 12.671], [4.467, 7.829, 10.539], [9.863, 10.441, 11.201], [5.153, 6.782, 8.197], [8.458, 3.424, 8.337], [2.063, 1.882, 12.437], [2.932, 2.97, 9.251], [2.986, 10.113, 13.404], [5.375, 6.476, 6.6], [0.203, 0.646, 18.033], [8.534, 5.994, 8.097], [1.59, 8.424, 12.206], [9.028, 3.075, 6.839], [6.303, 3.2, 11.62], [9.801, 4.761, 10.13], [8.937, 9.77, 6.351], [10.44, 6.55, 11.757], [9.098, 7.178, 5.725], [3.725, 9.862, 5.746], [1.899, 6.135, 7.244], [8.345, 0.034, 10.759], [8.52, 4.809, 9.207], [6.67, 7.968, 14.241], [2.922, 4.879, 7.006], [5.168, 9.394, 6.369], [10.449, 7.977, 7.716], [2.024, 1.717, 15.599], [0.84, 8.941, 5.482], [5.634, 5.788, 11.838], [0.051, 1.389, 10.91], [8.239, 7.972, 14.489], [0.974, 2.608, 11.496], [6.382, 10.398, 5.936], [2.355, 1.893, 8.198], [0.733, 7.765, 10.988], [4.177, 2.506, 10.131], [5.348, 1.991, 11.108], [8.192, 1.866, 6.142], [3.326, 1.21, 13.205], [2.261, 3.598, 6.214], [1.539, 7.271, 9.65], [8.988, 4.465, 5.987], [9.799, 5.05, 11.727], [6.807, 4.738, 11.524], [3.777, 2.249, 25.082], [0.178, 3.797, 12.308], [2.488, 4.002, 25.452], [7.998, 9.298, 21.276], [1.112, 4.001, 23.982], [-0.01, 9.251, 23.685], [7.77, 5.744, 23.491], [7.764, 9.246, 23.491], [3.849, 2.339, 20.031], [3.774, 9.249, 25.082], [3.743, 4.046, 21.844], [5.243, 5.75, 23.684], [4.928, 7.499, 25.503], [6.519, 4.072, 21.871], [2.516, 9.249, 23.499], [5.102, 3.982, 20.358], [1.071, 3.029, 15.441], [-0.054, 4.179, 19.946], [4.306, 9.612, 20.575], [7.734, 7.498, 25.443], [6.806, 0.447, 21.916], [7.363, 4.338, 17.649], [1.111, 7.502, 23.984], [6.615, 7.519, 21.817], [2.483, 0.499, 25.454], [2.61, 9.128, 21.352], [1.228, 7.481, 21.849], [3.78, 5.749, 25.08], [6.584, 2.628, 19.781], [6.363, 4.001, 23.977], [1.711, 0.483, 21.738], [10.174, 7.502, 25.507], [4.93, 4.0, 25.504], [2.486, 7.502, 25.455], [8.842, 0.864, 20.399], [1.171, 4.016, 21.838], [9.022, 9.249, 25.075], [2.52, 5.753, 23.498], [-0.008, 2.252, 23.686], [5.238, 9.251, 23.687], [10.006, 3.657, 18.001], [9.024, 2.25, 25.075], [2.895, 3.115, 18.299], [7.673, 2.212, 21.358], [4.926, 0.5, 25.506], [2.412, 2.383, 21.396], [7.733, 0.502, 25.44], [10.173, 0.5, 25.504], [2.487, 6.647, 18.102], [3.739, 5.456, 19.68], [7.736, 4.003, 25.452], [2.204, 4.771, 17.534], [6.356, 0.501, 23.974], [7.766, 2.258, 23.492], [0.084, 7.446, 20.016], [-0.005, 5.752, 23.691], [10.177, 3.999, 25.506], [8.97, 3.847, 21.234], [1.109, 0.501, 23.982], [9.024, 5.748, 25.078], [3.825, 7.352, 21.688], [9.244, 5.866, 19.725], [6.358, 7.501, 23.974], [1.401, 2.773, 19.636], [2.637, 5.746, 21.433], [6.266, 2.525, 16.02], [9.071, 7.525, 21.537], [2.518, 2.247, 23.5], [7.93, 5.818, 21.323], [5.24, 2.251, 23.686], [5.223, 7.897, 20.327], [9.602, 9.201, 19.758], [10.19, 10.175, 12.813], [10.056, 3.79, 16.209], [8.545, 9.483, 17.306], [9.181, 0.179, 18.552], [5.422, 0.735, 17.83], [6.279, 2.258, 17.684], [4.938, 3.595, 18.179], [4.872, 7.541, 18.354], [7.447, 7.059, 17.284], [2.099, 8.185, 19.608], [6.876, 9.009, 19.685], [3.861, 7.146, 13.164], [0.556, 7.241, 17.871], [8.843, 2.835, 15.549], [6.384, 5.752, 17.816], [5.154, 5.603, 16.592], [1.182, 0.418, 15.036], [6.387, 5.758, 19.815], [3.573, 4.8, 14.576], [0.802, 8.305, 14.793], [1.212, 9.555, 13.681], [9.785, 5.454, 15.691], [6.17, 9.149, 17.392], [1.262, 5.706, 19.894], [9.541, 7.624, 16.204], [3.118, 7.106, 16.116], [3.344, 1.857, 14.672], [6.024, 6.426, 14.459], [4.182, 6.326, 14.862]]}, "run_times": ["melt and quench of 2 cells with the learned potential PET-MAD, 64 runs (173 atoms): 2,677 to 6,083 s each on 4 vCPUs (AMD EPYC, Intel Xeon).", "r²SCAN relaxation in VASP, 128 runs (173 atoms): 1,698 to 10,120 s each on 16 vCPUs (AMD EPYC, Intel Xeon).", "HSE06 single point in VASP, 4 runs (173 atoms): 1,449 to 2,208 s each on 16 vCPUs (AMD EPYC, Intel Xeon)."]}